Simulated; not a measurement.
{"material": "amorphous Si₄₀Al₂₅Ge₂₂B₁₃ oxide", "nominal_atomic_percent": {"Al": 8.9, "B": 4.63, "Ge": 7.83, "O": 64.41, "Si": 14.23}, "how_its_cells_were_made": "The learned potential PET-MAD-S 1.6 cooled 6 melts of about 102 atoms (starting temperature 4100 to 4400 K) at 110 to 120 K/ps, with its pressure corrected to DFT's, to 45% of their starting temperature, and then to 300 K in a few ps. VASP, in r²SCAN+rVV10 without spin, then relaxed each glass's atoms and volume at 0 K. Springs kept the hot anions from pairing. So fast a quench leaves more disorder than a real glass has, and the composition may really crystallise or unmix.", "cell": "Number 3 of 6. One cell's values scatter about the glass's.", "atoms_in_the_cell": {"Al": 9, "B": 5, "Ge": 8, "O": 65, "Si": 14}, "structure": {"method": "A learned potential's quench, last relaxed in r²SCAN+rVV10 by our DFT code.", "cubic_cell_side_angstrom": 11.197, "positions_angstrom": {"Al": [[3.22, 2.32, 2.5], [4.63, 11.16, 0.52], [4.71, 6.86, 5.64], [7.65, 6.95, 6.05], [0.03, 8.18, 11.08], [2.33, 9.77, 10.65], [9.69, 6.86, 8.48], [0.54, 8.96, 2.96], [9.56, 5.55, 4.47]], "B": [[7.95, 2.63, 11.11], [4.36, 2.27, 10.97], [1.96, 7.2, 4.85], [2.29, 0.68, 6.41], [2.17, 10.92, 2.18]], "Ge": [[10.79, 10.98, 0.7], [3.4, 0.85, 8.64], [7.5, 3.57, 5.83], [9.0, 8.99, 4.23], [8.73, 9.76, 7.25], [6.09, 8.86, 10.35], [0.11, 2.25, 9.92], [7.04, 6.29, 1.09]], "O": [[10.78, 1.43, 0.16], [2.85, 10.75, 0.87], [5.93, 5.05, 0.59], [8.69, 5.41, 8.52], [7.38, 10.03, 10.12], [8.63, 5.68, 0.79], [3.32, 7.71, 4.59], [2.36, 9.52, 2.92], [10.49, 9.69, 3.95], [5.01, 8.79, 2.93], [1.94, 8.03, 10.89], [6.31, 11.04, 1.06], [1.42, 5.68, 0.62], [7.66, 9.05, 3.1], [4.11, 7.08, 7.27], [9.1, 4.63, 3.12], [8.5, 7.98, 7.46], [0.43, 9.95, 10.72], [0.55, 1.01, 8.78], [4.56, 9.57, 10.81], [8.12, 2.96, 7.54], [6.73, 7.83, 0.39], [10.72, 4.07, 1.1], [10.98, 4.99, 5.21], [1.29, 10.94, 6.57], [10.06, 3.18, 9.17], [10.37, 10.03, 7.81], [2.65, 10.63, 9.21], [6.68, 6.62, 2.76], [10.18, 7.54, 9.94], [0.67, 10.81, 2.08], [1.18, 4.23, 7.31], [8.19, 2.02, 5.34], [11.06, 8.2, 1.57], [4.32, 1.8, 1.06], [8.2, 5.13, 5.59], [6.25, 7.77, 5.02], [1.9, 1.94, 6.06], [7.97, 0.19, 7.59], [4.1, 3.05, 3.77], [5.85, 3.3, 5.7], [3.77, 6.17, 10.82], [8.33, 3.04, 1.15], [3.58, 0.45, 6.91], [5.97, 8.0, 8.87], [8.98, 7.26, 4.78], [2.07, 3.41, 1.82], [0.99, 7.61, 4.05], [2.85, 2.5, 8.44], [5.42, 5.38, 9.12], [1.92, 6.32, 5.86], [7.66, 3.56, 10.12], [8.3, 9.86, 5.58], [6.37, 6.21, 6.93], [10.22, 1.24, 6.74], [7.84, 1.33, 10.75], [2.65, 0.75, 2.93], [9.09, 10.6, 0.92], [4.77, 5.48, 4.62], [4.51, 1.15, 10.1], [1.29, 3.36, 10.51], [4.27, 3.52, 10.55], [3.17, 7.22, 1.94], [10.97, 6.51, 7.39], [3.54, 3.96, 6.28]], "Si": [[8.64, 1.44, 6.8], [4.52, 3.96, 4.99], [2.37, 3.18, 7.02], [5.39, 6.67, 8.14], [4.87, 5.02, 10.58], [3.47, 8.34, 3.05], [0.03, 0.18, 7.48], [9.22, 4.35, 1.57], [0.62, 5.53, 6.47], [2.59, 6.76, 0.51], [6.41, 8.08, 3.4], [1.1, 4.09, 0.78], [8.65, 3.89, 8.9], [7.67, 11.04, 0.2]]}}, "density": {"method": "The volume that VASP's r²SCAN+rVV10 gave after the learned potential's quench.", "known_error": "It was 4% from the measured density (root mean square) in 45 oxide glasses and dense films.", "g_per_cm3": 2.73}, "thermal_conductivity": {"method": "Calculated by the harmonic theory of Allen and Feldman, in r²SCAN+rVV10 without spin, by our plane-wave PAW DFT code. That relaxed the cell's atoms again at its volume, to 0.003 eV/Å, and found its force constants by perturbation theory, at 500 eV and Γ. They were interpolated to 4×4×4 wavevectors, with the long-ranged forces of the Born charges. A mode's diffusivity sums its couplings to the others by the heat flux, and we gave that sum's delta function a Gaussian's standard deviation of 1.5 meV, which is four spacings of the lower half of the modes. The modes have Bose–Einstein statistics, and the structure is frozen at every temperature. Anharmonicity, the long free paths of sound waves, any electrons' heat and a film's interfaces are left out.", "known_error": "It usually reads low, and it failed its check on films. For about 55 bulk oxide glasses at room temperature, it gave a median 0.8 of the measured value, and 0.65 to 1.1 for eight in ten. About a quarter of those were measured as diffusivities, which we multiplied by our own heat capacities. For 19 oxide and nitride films the median was 0.8 too, but that range was 0.5 to 1.6, and it predicted the changes between one laboratory's films no better than assuming none. In–Zn and In–Ga–Zn oxides read 0.45 to 0.75, and no oxide of Hf or Zr could be checked. Other temperatures are nearly unchecked, and the cold values can be much lower still, as Si₃N₄'s was at 100 K.", "at_300_k_w_per_m_k": 0.75, "along_x_y_and_z_at_300_k_w_per_m_k": [0.826, 0.758, 0.666], "by_temperature_w_per_m_k": {"100 K": 0.413, "150 K": 0.547, "200 K": 0.638, "250 K": 0.703, "300 K": 0.75, "400 K": 0.815, "500 K": 0.854, "600 K": 0.88}}, "dielectric_response": {"method": "Perturbation theory in r²SCAN+rVV10 by our DFT code, on a shifted 2×2×2 mesh, with the ions' part from the harmonic modes at Γ. One soft mode can dominate that part in a cell.", "known_error": "These weren't themselves checked against measurements. In 356 oxide cells both constants were a median 2% above those of a method in VASP, whose static constant erred by about 25% against measured oxides. That one was 1.6 to 1.8 times too high for five of nine films with much La or Zr, and only 0.4 to 0.6 of the four highest measured constants, those of Nb₂O₅, SrTa₂O₆, LaLuO₃ and a bismuth borate.", "electronic_dielectric_constant": 2.39, "static_dielectric_constant": 5.43, "mean_born_charges_e": {"Al": 2.75, "B": 2.19, "Ge": 3.17, "O": -1.63, "Si": 3.23}}, "run_times": ["r²SCAN+rVV10 relaxation, perturbation theory with a field and Allen–Feldman sums in our DFT code (101 atoms): 476 s on 16 vCPUs (AMD EPYC)."]}